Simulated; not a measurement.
{"formula": "CsGeCl3", "space_group": "R3m", "property": "an insulator's quasiparticle gap, as photoemission measures it", "method": {"name": "G₀W₀, starting from the crystal as relaxed in r²SCAN+rVV10", "program": "dft", "settings": {"start": "PBE"}, "as_run": ["G₀W₀ from PBE, by the DFT code, on the structure that r²SCAN+rVV10 relaxed in the DFT code, with the screening's full dependence on frequency and without spin–orbit coupling or phonons."], "by_quantity": ["band gap, least direct gap: G₀W₀ from PBE"], "in_general": "One step of many-body perturbation theory corrects a starting functional's band edges for screened exchange and correlation. Excitons, phonons and spin–orbit coupling, which usually lower absorption edges, are left out. Started from r²SCAN it averaged 0.1 eV above 24 simple solids' measured gaps, and started from HSE06 0.3, scattering by 0.2. From r²SCAN, shallow filled d levels left gaps too narrow, by 1.4 eV in CuCl and 0.5 in ZnO, probably partly because our basis is incomplete. The DFT code calculates the quasiparticle levels. Our own scripts extrapolate them in plane waves and k-points, interpolate the corrections onto the crystal's denser bands, and for heavy atoms may estimate spin–orbit coupling from its effect in r²SCAN.", "caveats": ["One step of GW depends on its start. From PBE it usually leaves gaps too narrow, most with shallow filled d levels, or where it more than doubles PBE's gap."]}, "notes": ["G₀W₀ from PBE, by the DFT code, on the structure that r²SCAN+rVV10 relaxed in the DFT code, with the screening's full dependence on frequency and without spin–orbit coupling or phonons."], "structure": {"cell": {"a": 7.573, "c": 9.294}, "sites": [["Cs", "3a", 0, 0, 0], ["Ge", "3a", 0, 0, 0.4859], ["Cl", "9b", 0.1534, 0.8466, 0.3485]], "relaxed_in": "r²SCAN+rVV10", "starting_structure": "a calculated one from the Materials Project"}, "values": {"band_gap_by_G₀W₀_from_PBE_in_eV": 3.17, "least_direct_gap_by_G₀W₀_from_PBE_in_eV": 3.17, "excess_of_the_least_direct_gap_over_the_band_gap_by_G₀W₀_from_PBE_in_eV": 0}, "notes_on_the_results": {"notes": ["Band gap by G₀W₀: 3.17 eV, direct, at the zone-boundary point k = (0, 0, 1.5). Here k is in the reciprocal axes of the conventional cell.", "In PBE, G₀W₀'s two edge states lie 1.74 eV apart. With bare exact exchange in place of PBE's exchange and correlation they would lie 7.0 eV apart, so screening takes back 3.8 eV. The quasiparticles' weights Z are 0.76 at the top and 0.78 at the bottom.", "Convergence: 80 k-points, with the screening and the empty bands cut off at 100 eV, give an unconverged 2.91 eV. Extrapolating the mesh, from 32 and 80 points, changes that by +0.05 eV. Extrapolating the basis, by runs with harder PAW files and cutoffs of up to 400 eV on a coarser mesh, and by a remainder that is fitted to higher cutoffs in small cells, changes it by +0.22 eV. The numerical error is about ±0.11 eV, mostly from carrying the basis's effect from the coarser mesh to the edge states.", "Spin–orbit coupling narrows r²SCAN's gap by 0.09 eV."], "on_the_method": {"caveats": ["The numerical error is about ±0.11 eV, mostly from carrying the basis's effect from the coarser mesh to the edge states."], "uncertainty_of_the_calculation": {"band gap": "0.11 eV"}}}, "run_times": {"this_calculation": ["G₀W₀@PBE quasiparticle energies with their ground state, 6 runs (5 atoms): from 25 s (2 k-points, 371 bands, 100 eV screening cutoff) to 4.3 min (2 k-points, 1,487 bands, 260 eV screening cutoff) on 4 vCPUs, summing to 13 min.", "G₀W₀@PBE quasiparticle energies with their ground state (5 atoms, 2 k-points, 2,817 bands, 400 eV screening cutoff): 2.8 min on 16 vCPUs (AMD EPYC).", "r²SCAN+rVV10 single point with band energies (5 atoms, 54 k-points, bands at 10 k-points): 4 s on 4 vCPUs (AMD EPYC).", "r²SCAN single point, 2 runs (5 atoms): 6 s (54 k-points) and 9 s (256 k-points) on 4 vCPUs (AMD EPYC).", "r²SCAN single point with band energies, 3 runs (5 atoms, 54 k-points): from 3 s (bands at 2 k-points) to 9 s (bands at 69 k-points) on 4 vCPUs (AMD EPYC), summing to 19 s.", "r²SCAN+SOC single point with band energies (5 atoms, 54 k-points, with a search for the band edges over many further k-points): 11 s on 16 vCPUs (Intel Xeon).", "Together these used 1.7 vCPU-hours."]}}